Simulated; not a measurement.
{"formula": "Ba3V2O8", "space_group": "R-3m", "property": "the optical frequencies, with the atoms that move in each", "method": {"name": "lattice dynamics at Γ, starting from the crystal as relaxed in MS2", "program": "VASP 6.6.1", "run_in": "MS2", "as_run": ["VASP calculated the vibrations at Γ from displacements in MS2, for the relaxed crystal."], "in_general": "The harmonic frequencies at the zone centre of the primitive cell are calculated in the ground state's own method and magnetic order, for a metal or an insulator. They leave out the longitudinal shift, anharmonicity and the rest of the zone, so they can't show that a crystal is stable. Against 15 or more crystals' measurements, r²SCAN's and HSE06's highest frequency was typically 2 or 3% off, more if soft. Our DFT code gives the force constants, or VASP the forces on displaced atoms, from which our own scripts take them. The scripts impose the crystal's symmetry and the acoustic sum rule, and find the modes."}, "notes": ["VASP calculated the vibrations at Γ from displacements in MS2, for the relaxed crystal."], "values": {"lowest_optical_vibration_at_Γ_in_cm⁻¹": 35, "highest_vibration_at_Γ_without_the_longitudinal_shift_in_cm⁻¹": 868}, "structure": {"cell": {"a": 5.78, "c": 21.307}, "sites": [["Ba", "3a", 0, 0, 0], ["Ba", "6c", 0, 0, 0.2054], ["V", "6c", 0, 0, 0.4073], ["O", "6c", 0, 0, 0.3275], ["O", "18h", 0.1615, 0.8385, 0.5656]], "relaxed_in": "MS2", "starting_structure": "a measured one from the Crystallography Open Database"}, "notes_on_the_results": {"notes": ["Optical vibrations at Γ in cm⁻¹, each with the element that has the largest share of its kinetic energy: 35 (×2, 66% Ba), 90 (100% O), 99 (×2, 52% Ba), 100 (×2, 97% Ba), 106 (94% Ba), 111 (100% O), 125 (×2, 58% O), 134 (100% Ba), 159 (36% Ba), 161 (×2, 77% O), 165 (×2, 98% O), 177 (51% V), 323 (×2, 100% O), 341 (×2, 91% O), 353 (×2, 81% O), 371 (79% O), 375 (×2, 79% O), 414 (91% O), 793 (×2, 64% O), 797 (×2, 64% O), 820 (74% O), 842 (64% O), 856 (100% O), 868 (94% O). In a polar crystal these are the transverse frequencies.", "Each element's frequency in cm⁻¹, if one of its atoms moved in every primitive cell, all in step, with the other atoms held, as a root mean square over sites and directions: Ba 97, V 517 and O 469. The root mean square of all the frequencies at Γ, with the three acoustic ones as zero, is 423 cm⁻¹."]}, "run_times": {"this_calculation": ["VASP, MS2 forces in one displaced cell for Γ phonons, 11 runs (13 atoms, 4×4×4 k-mesh): 2.1 to 5.1 min each on 16 vCPUs, summing to 41 min."]}}